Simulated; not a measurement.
{"series": "CH3CH2OH* + Cl* → CH3CH2O* + HCl* on Ru(0001)", "what_changes": "the layer that covers the face", "about": "These values are gathered from the members' own records, and the series may have further members that aren't given here. A pair of members is compared in the methods that have both. The methods disagree on it if two put it in opposite orders, each by more than any stated margin, and it's otherwise too close to tell if one is within that margin. Signs are counted likewise. A percentage is null where the mean size is within the margin. Agreement between methods doesn't show that they're right.", "quantities": [{"quantity": "the top above the reactants, in eV", "methods_and_checks": ["Plane-wave PAW DFT. rev-vdW-DF2 made the structures and vibrations, from starts that learned potentials proposed, and r²SCAN+rVV10, optB88-vdW and RPBE are single points on those structures. optB88-vdW is close kin to rev-vdW-DF2, so their agreement shows little. RPBE has no dispersion, so it binds large fragments too weakly, to the slab and to each other. A star marks what is adsorbed. Energies are electronic, with no zero-point energy unless they say so. PET-MAD ran with D3 dispersion. A covered cell keeps its whole layer, and no barrier to getting through that is counted. Against 15 barriers of small molecules on Ru, Rh, Ir and NiAl, derived from measurements (three are those of functionals that match molecular beams, one of them RPBE), the mean absolute error was 0.41 eV (46% of the mean size) in rev-vdW-DF2, 0.50 (55%) in r²SCAN+rVV10, 0.35 (39%) in optB88-vdW and 0.16 (18%) in RPBE. On average rev-vdW-DF2 put the 7 from the gas 0.56 eV (77%) too low, the 5 splittings on the surface 0.29 eV (31%) too low and the 3 recombinations 0.28 eV (22%) too high. In rev-vdW-DF2, 29 differences between them of over 0.2 eV (0.87 on average) were 58% off, and 86% had the right sign. So rev-vdW-DF2 missed our pass mark (0.2 eV and 25%, with differences under 50% off and 85% right in sign). RPBE met it. Trends between faces are barely tested. No measured case had a halogen, a precursor or a large ligand, or was on Mo or a silicide. That check is of clean faces. Among spectators only two values were checked, water's binding among O on Ru and CO's barrier to burning among O on Rh (with 0.44 of a layer, against the measured 0.5), and the mean absolute error was 0.18 eV (20% of the mean size) in rev-vdW-DF2, 0.33 (37%) in r²SCAN+rVV10, 0.18 (21%) in optB88-vdW and 0.27 (30%) in RPBE. These are too few for a pass."], "members": [{"member": "none", "r²SCAN+rVV10": 1.95, "optB88-vdW": 1.77, "RPBE": 1.83}, {"member": "Cl*, 6 in the cell, or 5.9 a nm²", "rev-vdW-DF2": 1.77, "r²SCAN+rVV10": 1.8, "optB88-vdW": 1.8, "RPBE": 2.15}]}]}